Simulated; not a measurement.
{"formula": "TiIr3Ga2", "space_group": "P4/mmm", "property": "plasma frequency and Fermi velocity", "method": {"name": "r²SCAN", "program": "The DFT code and BoltzTraP2 26.3.1", "known_error": "In our tests on 28 metals, its plasma frequencies missed the measured ones by 13% in the median and were mostly too high, most of all in the magnets Fe and FeSn, at 1.7 and 2.6 times the measured."}, "notes": ["BoltzTraP2 interpolated the bands from 234 irreducible k-points. The sums over the Fermi surface are at 300 K, without spin–orbit coupling. The plasma frequency is Drude's, unscreened. All electrons are taken to have one mean free path λ, which isn't calculated. Correlations that make electrons heavier are left out."], "values": {"plasma_frequency_eV": 5.4, "rms_fermi_velocity_1e5_m_per_s": 7.55, "resistivity_times_mean_free_path_1e-16_ohm_m2": 14.0, "lowest_plasma_frequency_eV": 5.18, "highest_plasma_frequency_eV": 5.83, "resistivity_times_mean_free_path_along_best_axis_1e-16_ohm_m2": 13.1, "resistivity_times_mean_free_path_along_worst_axis_1e-16_ohm_m2": 14.5}, "structure": {"cell": {"a": 2.926, "c": 9.941}, "sites": [["Ti", "1a", 0, 0, 0], ["Ir", "1d", 0.5, 0.5, 0.5], ["Ir", "2h", 0.5, 0.5, 0.1779], ["Ga", "2g", 0, 0, 0.3384]], "relaxed_in": "r²SCAN", "starting_structure": "a calculated one from the Alexandria database"}, "ground_state": {"method": "r²SCAN", "program": "dft", "energy_above_hull_meV_per_atom": 82, "magnetic_order": "none"}, "notes_on_the_results": {"notes": ["The plasma frequency is 5.18 eV in the ab plane and 5.83 along c, with a root mean square of 5.40. On their own k-mesh, these sums have 0.28 states per eV and atom at the Fermi level.", "The resistivity times λ is 14.5 × 10⁻¹⁶ Ω m² in the ab plane and 13.1 along c, with a harmonic mean of 14.0."]}, "run_times": {"this_property": ["r²SCAN single point with band energies, 3 runs (6 atoms, 512 k-points): from 12 s (bands at 320 k-points) to 21 s (bands at 234 k-points) on 4 vCPUs (AMD EPYC), summing to 48 s.", "BoltzTraP2, band interpolation and Boltzmann transport, 2 runs (6 atoms, 8 bands): 10 s (98 irreducible k-points) and 14 s (234 irreducible k-points) on 4 vCPUs (AMD EPYC).", "Together these used 4.8 vCPU-minutes."]}}